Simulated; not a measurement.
{"formula": "Mn2InO5", "space_group": "Cmcm", "property": "Bader charges", "method": {"name": "r²SCAN+U (U = 1.7 eV on Mn), with Bader's analysis of the density", "program": "our DFT code", "known_error": "In our tests on over 100 crystals, our DFT code's and VASP's mean charges of an element differed by 0.01 e in the median, and by about 0.3 e at most, in perchlorates, where our DFT code's match a calculation with all the electrons."}, "notes": ["Sites are numbered by element in the order of the structure's list, and are given only where an element's atoms differ by 0.05 e or more.", "A Bader charge is not an oxidation state: in a salt it's usually smaller, and in an alloy it also counts how the atoms share the space.", "Our own script averages the atoms' charges, and gives any maximum of the density on a bond between two like atoms of a non-metal or metalloid to those atoms.", "Electrons between the atoms, as in an electride, count as an atom's unless the density has a maximum there.", "The remaining notes are on the crystal's structure and ground state.", "r²SCAN+U can choose the wrong magnetic order, or give one to a crystal that really has none."], "caution": "The crystal's structure or ground state is in some doubt; see the notes after the results.", "values": {"mean_charges_e": {"Mn": 1.92, "In": 2.0, "O": -1.17}, "charges_of_unlike_sites_e": {"O1": -1.27, "O2": -1.12, "O3": -1.17}, "mean_basin_volumes_Å3": {"Mn": 7.6, "In": 12.2, "O": 13.6}}, "structure": {"cell": {"a": 3.967, "b": 9.699, "c": 9.967}, "sites": [["Mn", "8f", 0, 0.1374, 0.0552], ["In", "4c", 0, 0.7948, 0.25], ["O", "4c", 0, 0.211, 0.25], ["O", "8f", 0, 0.0474, 0.6092], ["O", "8f", 0, 0.3136, 0.551]], "relaxed_in": "r²SCAN+U (U = 1.7 eV on Mn)", "starting_structure": "a calculated one from the Alexandria database"}, "ground_state": {"method": "r²SCAN+U", "program": "our DFT code", "energy_above_hull_meV_per_atom": 100, "magnetic_order": "antiferromagnetic"}, "notes_on_the_results": {"notes": ["The remaining notes are on the crystal's structure and ground state.", "Another structure of this formula, one from the Materials Project in space group Pbam, lies 94 meV per atom below the crystal.", "The crystal comes out as a metal with its U, which suits insulators: a U favours moments, and an order of charges or orbitals that would open a gap can be missed."]}, "run_times": {"this_property": ["Our DFT code, r²SCAN+U single point with Bader charges (32 atoms, 240 k-points, spin-polarised): 65 s on 16 vCPUs (AMD EPYC)."]}}